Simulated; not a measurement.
{"material": "Ag(001) on Mo₂C(101) (ζ-Fe₂N structure)", "family": "metal films on conducting carbides and nitrides", "design": {"metal": "Ag(001)", "substrate": "Mo2C(101)"}, "interface": "Ag(001) on Mo₂C(101) (ζ-Fe₂N structure)", "metal_structure": "fcc", "model": "A clean film on a clean face, at 0 K. It is strained to a common cell with at least six of its atoms to a layer, and never to a smaller one or a multiple of that, even where the two lattices match, so it usually meets the face at many different sites. The work of adhesion is the work to part them, or twice the metal's surface energy if that is less. The contact angle follows from it by the Young–Dupré equation.", "method": "r²SCAN+rVV10 with PAW, in the DFT code. The learned potential PET-MAD searched for the face's reconstruction and the film's placing, and DFT relaxed the lowest that it found, with the ceramic's lower half held and the film's outer layers rigid. There is no dipole correction. The search had left different reconstructions on the slab's top and its underside, and the film was laid on each. The first is the top's, and the second is the underside's, copied to the top. The work is counted from the more stable interface, which is the first, to the lower of the two bare slabs and of the two free films. The structures, the distances and the work before the sides relax are that interface's. The ceramic's surface energy is that of a slab with the lower of those two reconstructions on both sides, by r²SCAN+rVV10, with its own PAW datasets and a smooth cutoff centred on 450 eV. Each material's crystal, the ceramic's surface energy and the metal's were calculated once beforehand, and aren't among this design's timed runs. The crystals are from the DFT code, and a surface energy whose method isn't given above is from the DFT code.", "check_against_measurements": {"summary": "The work of adhesion was compared with published wetting, mostly read at second hand (Samsonov 1980, Xiao 1996, Nicholas 1998, Frage 2002, and others). Nearly all is of liquid drops, whose works were divided by 0.78, the median ratio of the liquids' measured tensions to the calculated surface energies. Only six pairs on these crystals were scored, too few for a verdict. Changes between Ag, Cu, Co and Ni on TiN were 0.89 J/m² off, against 1.68 for predicting none. The one change of substrate was 2.7 J/m² off, against a single doubtful angle for Co on ZrN, so the least change is supported only for a change of metal. On TiN and TiC, Ag, Cu, Co and Sn came out 0.5 to 1.2 J/m² too high. Pairs that reacted in the laboratory or were disputed were left out, though some are allowed here, such as Co on TiC. The angle was not scored, and the height is unchecked. Those six are all on the rock salt structure. Two that were found later, Cu on Mo₂C and Ag on Ti₂SnC, were missed by 0.1 and 0.2 J/m². The second was calculated to wet fully, so its value is just twice silver's surface energy. The other structures are unchecked, as are films of Sb, Bi and compounds.", "properties": {"work of adhesion": {"bar": "missed, with an error in a change of 1.30 J/m² where at most 0.45 was allowed, on 4 independent changes where 8 were needed", "least_change_taken_as_resolved": "1.5 J/m²"}}}, "caution": "Some of these results are doubtful; see the notes after them.", "work_of_adhesion_J_per_m2": 2.39, "work_to_part_J_per_m2": 2.39, "work_to_part_before_sides_relax_J_per_m2": 2.87, "work_to_part_by_PET_MAD_J_per_m2": null, "given_back_as_sides_relax_J_per_m2": null, "contact_angle_degrees": 32, "metal_surface_energy_J_per_m2": 1.29, "ceramic_surface_energy_mean_of_both_faces_J_per_m2": 3.02, "first_layer_above_highest_ceramic_atom_angstrom": 1.9, "first_layer_to_nearest_ceramic_atom": {"Ag–Mo": {"least_angstrom": 2.75, "mean_angstrom": 2.88, "film_atoms": 10, "film_atoms_near_the_least": 10, "near_means_within_angstrom": 0.35}, "Ag–C": {"least_angstrom": 2.21, "mean_angstrom": 2.75, "film_atoms": 10, "film_atoms_near_the_least": 5, "near_means_within_angstrom": 0.35}}, "in_the_top_angstrom_of_a_cell_of_the_bare_face": "2 C and 4 Mo, for the reconstruction under the film", "area_angstrom2": 84.8, "film_principal_strains": [0.048, -0.0256], "angle_as_laid_between_film_shortest_in_plane_bond_and_face_shortest_repeat_degrees": 0.0, "k_mesh": [4, 2, 1], "crystals": ["Mo₂C is indexed in Pbcn, with a = 4.718 Å, b = 6.040 Å, c = 5.197 Å, as DFT relaxed it. It started from the Materials Project's entry mp-1552, which PET-MAD relaxed first."], "structure_relaxed_by_PET_MAD": {"cell_angstrom": [[0.0, 6.04, 0.0], [-14.039, 0.0, 0.0], [0.0, 0.0, 28.197]], "elements": ["Mo", "Mo", "Mo", "Mo", "C", "C", "C", "C", "Mo", "Mo", "Mo", "Mo", "Mo", "Mo", "Mo", "Mo", "C", "C", "C", "C", "Mo", "Mo", "Mo", "Mo", "Mo", "Mo", "Mo", "Mo", "C", "C", "C", "C", "Mo", "Mo", "Mo", "Mo", "Mo", "Mo", "Mo", "Mo", "C", "C", "C", "C", "Mo", "Mo", "Mo", "Mo", "Mo", "Mo", "Mo", "Mo", "C", "C", "C", "C", "Mo", "Mo", "Mo", "Mo", "Mo", "Mo", "Mo", "Mo", "C", "C", "C", "C", "Mo", "Mo", "Mo", "Mo", "Ag", "Ag", "Ag", "Ag", "Ag", "Ag", "Ag", "Ag", "Ag", "Ag", "Ag", "Ag", "Ag", "Ag", "Ag", "Ag", "Ag", "Ag", "Ag", "Ag", "Ag", "Ag", "Ag", "Ag", "Ag", "Ag", "Ag", "Ag", "Ag", "Ag", "Ag", "Ag", "Ag", "Ag", "Ag", "Ag", "Ag", "Ag", "Ag", "Ag"], "positions_angstrom": [[-6.094, 3.778, 5.5], [-13.114, 3.778, 5.5], [-6.236, 0.759, 5.655], [-13.255, 0.759, 5.655], [-1.283, 0.702, 5.688], [-8.303, 0.702, 5.688], [-4.729, 2.273, 5.515], [-11.748, 2.273, 5.515], [-3.352, 0.756, 6.053], [-10.371, 0.756, 6.053], [-3.399, 3.776, 6.266], [-10.419, 3.776, 6.266], [-1.224, 2.31, 7.119], [-8.244, 2.31, 7.119], [-1.192, 5.34, 7.238], [-8.212, 5.34, 7.238], [-4.725, 5.299, 5.513], [-11.745, 5.299, 5.513], [-6.771, 3.784, 7.381], [-13.79, 3.784, 7.381], [-5.303, 5.31, 7.677], [-12.323, 5.31, 7.677], [-5.309, 2.242, 7.677], [-12.329, 2.242, 7.677], [-3.107, 3.813, 8.815], [-10.127, 3.813, 8.815], [-3.076, 0.716, 8.804], [-10.096, 0.716, 8.804], [-5.149, 0.739, 9.147], [-12.168, 0.739, 9.147], [-1.639, 2.281, 9.147], [-8.659, 2.281, 9.147], [-0.207, 0.736, 9.407], [-7.227, 0.736, 9.407], [-0.174, 3.756, 9.443], [-7.194, 3.756, 9.443], [-5.012, 2.28, 10.615], [-12.018, 2.289, 10.578], [-4.965, 5.33, 10.64], [-11.988, 5.324, 10.624], [-0.05, 5.286, 10.874], [-7.063, 5.283, 10.886], [-3.577, 3.768, 10.942], [-10.584, 3.778, 10.915], [-2.124, 5.277, 11.19], [-9.135, 5.288, 11.166], [-2.126, 2.266, 11.189], [-9.146, 2.272, 11.174], [-6.964, 3.77, 12.366], [-13.977, 3.749, 12.316], [-6.916, 0.706, 12.402], [-13.931, 0.697, 12.396], [-1.969, 0.732, 12.676], [-8.991, 0.739, 12.663], [-5.48, 2.268, 12.678], [-12.492, 2.267, 12.612], [-4.043, 0.724, 12.912], [-11.061, 0.731, 12.864], [-3.959, 3.705, 13.018], [-10.995, 3.742, 12.971], [-1.711, 2.342, 14.002], [-8.811, 2.385, 13.952], [-1.87, 5.191, 14.057], [-8.945, 5.219, 14.047], [-3.895, 5.299, 14.442], [-10.944, 5.326, 14.43], [-0.326, 3.833, 14.481], [-7.423, 3.864, 14.558], [-5.896, 5.332, 14.512], [-12.939, 5.368, 14.476], [-6.141, 2.255, 14.599], [-13.033, 2.27, 14.547], [-22.453, 6.826, 16.418], [-19.779, 6.782, 16.898], [-17.143, 6.8, 16.257], [-14.38, 6.775, 16.48], [-25.259, 6.828, 16.351], [-22.535, 9.813, 16.648], [-19.771, 9.822, 16.907], [-17.106, 9.7, 16.367], [-14.285, 9.848, 16.722], [-25.304, 9.775, 16.373], [-24.029, 8.281, 18.519], [-21.253, 8.291, 18.71], [-18.318, 8.287, 18.666], [-15.602, 8.268, 18.57], [-12.755, 8.27, 18.461], [-24.026, 5.305, 18.521], [-21.256, 5.297, 18.712], [-18.318, 5.282, 18.678], [-15.606, 5.317, 18.594], [-12.749, 5.33, 18.483], [-22.607, 6.79, 20.659], [-19.799, 6.79, 20.659], [-16.991, 6.79, 20.659], [-14.183, 6.79, 20.659], [-25.415, 6.79, 20.659], [-22.607, 9.81, 20.659], [-19.799, 9.81, 20.659], [-16.991, 9.81, 20.659], [-14.183, 9.81, 20.659], [-25.415, 9.81, 20.659], [-24.011, 8.3, 22.697], [-21.203, 8.3, 22.697], [-18.395, 8.3, 22.697], [-15.587, 8.3, 22.697], [-12.779, 8.3, 22.697], [-24.011, 5.28, 22.697], [-21.203, 5.28, 22.697], [-18.395, 5.28, 22.697], [-15.587, 5.28, 22.697], [-12.779, 5.28, 22.697]]}, "structure_relaxed_by_DFT": {"cell_angstrom": [[0.0, 6.04, 0.0], [-14.039, 0.0, 0.0], [0.0, 0.0, 28.197]], "elements": ["Mo", "Mo", "Mo", "Mo", "C", "C", "C", "C", "Mo", "Mo", "Mo", "Mo", "Mo", "Mo", "Mo", "Mo", "C", "C", "C", "C", "Mo", "Mo", "Mo", "Mo", "Mo", "Mo", "Mo", "Mo", "C", "C", "C", "C", "Mo", "Mo", "Mo", "Mo", "Mo", "Mo", "Mo", "Mo", "C", "C", "C", "C", "Mo", "Mo", "Mo", "Mo", "Mo", "Mo", "Mo", "Mo", "C", "C", "C", "C", "Mo", "Mo", "Mo", "Mo", "Mo", "Mo", "Mo", "Mo", "C", "C", "C", "C", "Mo", "Mo", "Mo", "Mo", "Ag", "Ag", "Ag", "Ag", "Ag", "Ag", "Ag", "Ag", "Ag", "Ag", "Ag", "Ag", "Ag", "Ag", "Ag", "Ag", "Ag", "Ag", "Ag", "Ag", "Ag", "Ag", "Ag", "Ag", "Ag", "Ag", "Ag", "Ag", "Ag", "Ag", "Ag", "Ag", "Ag", "Ag", "Ag", "Ag", "Ag", "Ag", "Ag", "Ag"], "positions_angstrom": [[-6.094, 3.778, 5.5], [-13.114, 3.778, 5.5], [-6.236, 0.759, 5.655], [-13.255, 0.759, 5.655], [-1.283, 0.702, 5.688], [-8.303, 0.702, 5.688], [-4.729, 2.273, 5.515], [-11.748, 2.273, 5.515], [-3.352, 0.756, 6.053], [-10.371, 0.756, 6.053], [-3.399, 3.776, 6.266], [-10.419, 3.776, 6.266], [-1.224, 2.31, 7.119], [-8.244, 2.31, 7.119], [-1.192, 5.34, 7.238], [-8.212, 5.34, 7.238], [-4.725, 5.299, 5.513], [-11.745, 5.299, 5.513], [-6.771, 3.784, 7.381], [-13.79, 3.784, 7.381], [-5.303, 5.31, 7.677], [-12.323, 5.31, 7.677], [-5.309, 2.242, 7.677], [-12.329, 2.242, 7.677], [-3.107, 3.813, 8.815], [-10.127, 3.813, 8.815], [-3.076, 0.716, 8.804], [-10.096, 0.716, 8.804], [-5.149, 0.739, 9.147], [-12.168, 0.739, 9.147], [-1.639, 2.281, 9.147], [-8.659, 2.281, 9.147], [-0.207, 0.736, 9.407], [-7.227, 0.736, 9.407], [-0.174, 3.756, 9.443], [-7.194, 3.756, 9.443], [-5.017, 2.294, 10.595], [-12.029, 2.3, 10.568], [-4.973, 5.33, 10.641], [-11.995, 5.33, 10.631], [-0.051, 5.293, 10.87], [-7.064, 5.289, 10.88], [-3.577, 3.77, 10.961], [-10.584, 3.776, 10.929], [-2.129, 5.297, 11.143], [-9.141, 5.3, 11.127], [-2.13, 2.254, 11.183], [-9.143, 2.256, 11.172], [-6.981, 3.756, 12.327], [-13.993, 3.746, 12.29], [-6.942, 0.702, 12.381], [-13.959, 0.71, 12.367], [-1.988, 0.72, 12.662], [-9.014, 0.722, 12.65], [-5.516, 2.249, 12.62], [-12.529, 2.259, 12.585], [-4.065, 0.702, 12.886], [-11.085, 0.715, 12.859], [-4.003, 3.678, 13.025], [-11.025, 3.709, 12.975], [-1.751, 2.365, 13.966], [-8.839, 2.396, 13.921], [-1.885, 5.197, 14.044], [-8.952, 5.21, 14.032], [-3.885, 5.312, 14.462], [-10.942, 5.327, 14.439], [-0.35, 3.828, 14.464], [-7.424, 3.857, 14.546], [-5.902, 5.307, 14.429], [-12.948, 5.33, 14.407], [-6.124, 2.296, 14.543], [-13.041, 2.306, 14.514], [-22.476, 6.848, 16.318], [-19.8, 6.788, 16.792], [-17.185, 6.887, 16.139], [-14.422, 6.773, 16.345], [-25.28, 6.884, 16.241], [-22.552, 9.813, 16.588], [-19.775, 9.848, 16.847], [-17.117, 9.749, 16.283], [-14.281, 9.874, 16.667], [-25.286, 9.78, 16.265], [-24.034, 8.297, 18.446], [-21.25, 8.3, 18.604], [-18.321, 8.3, 18.555], [-15.602, 8.277, 18.466], [-12.758, 8.275, 18.362], [-24.027, 5.334, 18.43], [-21.262, 5.319, 18.609], [-18.325, 5.314, 18.581], [-15.614, 5.343, 18.499], [-12.75, 5.352, 18.405], [-22.604, 6.811, 20.516], [-19.796, 6.811, 20.516], [-16.988, 6.811, 20.516], [-14.181, 6.811, 20.516], [-25.412, 6.811, 20.516], [-22.604, 9.831, 20.516], [-19.796, 9.831, 20.516], [-16.988, 9.831, 20.516], [-14.181, 9.831, 20.516], [-25.412, 9.831, 20.516], [-24.008, 8.321, 22.554], [-21.2, 8.321, 22.554], [-18.392, 8.321, 22.554], [-15.585, 8.321, 22.554], [-12.777, 8.321, 22.554], [-24.008, 5.301, 22.554], [-21.2, 5.301, 22.554], [-18.392, 5.301, 22.554], [-15.585, 5.301, 22.554], [-12.777, 5.301, 22.554]]}, "notes_on_the_results": {"warnings": ["The interface on the other reconstruction lies within 0.1 J/m² of this one, which is too near to tell which would form. It has a height of 1.93 Å.", "The film lies on a reconstruction that, when bare, is 0.17 J/m² above the other. The work to part assumes that the face has time to rebuild as it's bared, and would be 2.56 J/m² if it hadn't.", "The face's reconstructions come from short searches, so the film or the bare face may prefer yet another."], "why_null": "work_to_part_by_PET_MAD_J_per_m2 and given_back_as_sides_relax_J_per_m2 weren't calculated for the slabs that give the work to part."}, "run_times": ["search of a film's placings with PET-MAD (112 atoms): 60 s on 16 vCPUs (AMD EPYC).", "r²SCAN+rVV10 relaxation of a slab, 5 runs (40 to 112 atoms): 52 to 288 s each on 16 vCPUs (AMD EPYC, Intel Xeon).", "r²SCAN+rVV10 single point of a bare slab, 2 runs (72 atoms): 37 to 61 s each on 16 vCPUs (Intel Xeon).", "r²SCAN+rVV10 single point of a bare film in the DFT code, 2 runs (40 atoms): 59 to 64 s each on 16 vCPUs (Intel Xeon).", "r²SCAN+rVV10 single point of a joined cell, 2 runs (112 atoms): 94 to 180 s each on 16 vCPUs (AMD EPYC, Intel Xeon).", "search of a film's placings with PET-MAD (112 atoms): 54 s on 16 vCPUs (AMD EPYC).", "r²SCAN+rVV10 relaxation of a joined cell (112 atoms): 339 s on 16 vCPUs (Intel Xeon).", "r²SCAN+rVV10 relaxation of a bare slab, 2 runs (72 atoms): 136 to 254 s each on 16 vCPUs (Intel Xeon).", "r²SCAN+rVV10 relaxation of a bare film in the DFT code, 2 runs (40 atoms): 76 to 482 s each on 16 vCPUs (Intel Xeon)."]}